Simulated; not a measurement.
{"formula": "Tl2NpSnS4", "space_group": "P2/m", "property": "refractive index and optical absorption", "method": {"name": "r²SCAN+rVV10 by independent particles, moved to HSE06's gap, without excitons, local fields, phonons or spin–orbit coupling", "program": "dft", "known_error": "We have no test on magnets, and in our tests on 54 other crystals with direct gaps over 1.2 eV, it missed the refractive index measured below the gap by 3% on average."}, "notes": ["Spin–orbit coupling, which is left out, splits a partly filled f shell, and may change the gap and this spectrum markedly.", "The onsets share the error of HSE06's gap. We have no test on such magnets, and in our tests on four magnetic dioxides of actinides HSE06 missed the measured gap by 0.3 eV on average.", "The remaining notes are on the crystal's structure and ground state.", "A partly filled 5f shell has several states in r²SCAN, and a calculation can end in one that is up to 0.1 eV per atom above the lowest, with another gap and another ranking of the magnetic orders.", "The ground state's moments on neptunium are the spins alone, without the orbital moments that spin–orbit coupling brings. The real moments on neptunium, and their order, may be quite different, or they may vanish.", "r²SCAN puts the filled 5f levels of neptunium too high and the empty ones too low, so the real gap may be much wider than r²SCAN's.", "r²SCAN+rVV10 can choose the wrong magnetic order, or give one to a crystal that really has none."], "caution": "Some of these results are doubtful; see the notes after them.", "structure": {"cell": {"a": 7.178, "b": 4.073, "c": 7.619, "beta": 107.32}, "sites": [["Tl", "1a", 0, 0, 0], ["Tl", "1e", 0.5, 0.5, 0], ["Np", "1f", 0, 0.5, 0.5], ["Sn", "1g", 0.5, 0, 0.5], ["S", "2m", 0.2213, 0, 0.7001], ["S", "2n", 0.2454, 0.5, 0.298]], "relaxed_in": "r²SCAN+rVV10", "starting_structure": "a calculated one from the Alexandria database"}, "values": {"refractive_index_at_long_wavelengths": 3.06, "electronic_permittivity": 9.35, "refractive_index_at_589_nm": 3.28, "refractive_index_at_589_nm_by_polarisation": {"at 47° from c": 3.21, "at 30° from a": 3.29, "along b": 3.34}, "birefringence_at_long_wavelengths": 0.217, "birefringence_at_589_nm": 0.126, "abbe_number": null, "onset_of_direct_absorption_at_1_per_μm_eV": 1.3, "onset_above_band_gap_eV": 0.49, "onset_of_direct_absorption_at_10_per_μm_eV": 2.61, "direct_absorption_at_589_nm_per_μm": 4.5, "efficiency_of_an_ideal_solar_cell_0.5_μm_thick_by_direct_absorption_percent": 17.5}, "ground_state": {"method": "r²SCAN+rVV10", "program": "dft", "energy_above_hull_meV_per_atom": 36, "magnetic_order": "antiferromagnetic"}, "notes_on_the_results": {"notes": ["Every transition is moved up by 0.60 eV, which makes the least direct gap 1.06 eV, as in HSE06. The band gap in HSE06 is 0.80 eV, and without phonons nothing is absorbed between the two.", "The transition across r²SCAN+rVV10's least direct gap is forbidden or nearly so: its Kane energy 2|p|²/m is under 0.01 eV. The first transition at that point whose mean Kane energy is 1 eV or more lies 1.57 eV higher.", "The polarisations' onsets lie close together: their spread, from where one reaches 1 per μm to where all do, is 0.01 eV.", "Up to 8 eV, the mean ε₂, smoothed by 0.1 eV, has peaks of 2.6 at 1.6 eV and 14 at 4.9 eV.", "Light of 589 nm lies above the direct gap, so the index there is the real part of a complex one, which we haven't tested and which can change fast with the wavelength. The mean index rises by 0.3109 from 656 to 486 nm, for an Abbe number of 7.3, which doesn't count, since the crystal absorbs at or near those wavelengths.", "Sunlight (AM1.5G) offers 54.3 mA/cm² above the band gap of 0.80 eV, of which a film 500 nm thick on a mirror, with no reflection at its front, absorbs 37.2 by direct transitions. With only the radiative loss of a perfect absorber with that gap, a film's efficiency would be 17.5%. That is as uncertain as the absorption near the edge.", "The shift exceeds the gap that it corrects, so the strength of the absorption near the edge is uncertain. Where that absorption is strong, the index is uncertain too, even at long wavelengths. In a magnet one shift for all transitions is crude, and those within an ion's own shell, which colour many such crystals, are missing. With Tl and Np, spin–orbit coupling could lower the edge by anything from almost nothing to about 1.2 eV, and no value from this spectrum is corrected for that. If p, d or f levels of Tl and Np form a band edge, spin–orbit coupling mixes them, which can brighten a weak or forbidden transition, though not one that parity forbids. r²SCAN+rVV10 misplaces the f levels of Np, so the transitions from or to them are unreliable."]}, "run_times": {"this_property": ["HSE06 single point with band energies, 2 runs (16 atoms, 18 k-points, bands at 10 k-points, spin-polarised): 11 to 16 min each on 16 vCPUs (Intel Xeon).", "PBEsol+U single point, 2 runs (16 atoms, 6 k-points, spin-polarised): 15 to 28 s each on 4 vCPUs (Intel Xeon).", "PBEsol+U search for the lowest filling of the orbitals (16 atoms, 6 k-points, spin-polarised, light settings): 94 s on 4 vCPUs (Intel Xeon).", "r²SCAN+rVV10 single point with independent-particle optics, 2 runs (16 atoms, 100 k-points, spin-polarised): 50 s (1 k-point for the optics, 45 empty bands) and 23 min (101 empty bands, k·p interpolation between the k-points) on 16 vCPUs.", "Together these used 14 vCPU-hours."]}}